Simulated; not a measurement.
{"formula": "CoMnTe2", "space_group": "P-4m2", "property": "orbital make-up of the electronic states", "method": {"name": "r²SCAN+rVV10, with Löwdin's projections of the states", "program": "our DFT code", "known_error": "In our tests on 61 crystals, our DFT code and VASP agreed within 0.05 eV on a centre and 1 point on a share nine times in ten, but another choice of orbitals often changes a share by 10 to 60% of itself, and typically moves a centre by 0.1 eV, or by 0.3 for an early metal's d and 0.7 for a metal's p."}, "notes": ["Our DFT code projects the states on free atoms' orbitals, made orthogonal by Löwdin's method, and our own script averages over energy, so counts and shares are approximate.", "A shell's centre is the mean energy of the middle 80% of its filled states, over all its element's atoms, and its marks are the means around their 10% and 90% points. Its count includes its share of the bonds, so a formally empty shell has one too.", "Energies are from the Fermi level, and states are counted down to −12 eV, or −17 for Te 5s and Te 5p. A shell may have gaps between its marks, so its centre is a mean and needn't be a level. Weight in a distant band can pull a mark far out, and the centre too.", "Densities of states are of both spins, and are converged to about 5%, except beside narrow peaks and in dips. Those at the Fermi level are averaged over about 0.1 eV, so beside a steep edge they take in its tail.", "The rest of the states lies in shells that aren't named, such as most elements' outer s, or in no orbital, as between the atoms. Most metals' empty p shells aren't projected on, so their neighbours' counts and shares take in part of that weight.", "These states are calculated without spin–orbit coupling, which would split Te 5p.", "The remaining notes are on the crystal's structure and ground state.", "r²SCAN+rVV10 can give a metal moments that are too large, or that the real one lacks, and can choose the wrong order.", "r²SCAN puts the magnetic metals Cr, Fe and Co too low in energy beside many of their compounds, so this crystal's energy above the hull may be too high."], "caution": "The crystal's structure or ground state is in some doubt; see the notes after the results.", "values": {"filled_shells": {"Co 3d": {"electrons_per_atom": 7.7, "centre_eV": -2.65, "lower_mark_eV": -4.4, "upper_mark_eV": -1.0}, "Mn 3d": {"electrons_per_atom": 5.6, "centre_eV": -3.16, "lower_mark_eV": -4.6, "upper_mark_eV": -1.3}, "Te 5s": {"electrons_per_atom": 1.9, "centre_eV": -11.6, "lower_mark_eV": -12.2, "upper_mark_eV": -7.7}, "Te 5p": {"electrons_per_atom": 4.5, "centre_eV": -3.15, "lower_mark_eV": -5.1, "upper_mark_eV": -1.0}}, "states_at_the_fermi_level_per_eV_per_atom": 0.34, "mean_states_per_eV_per_atom_in_ranges_from_the_fermi_level": {"−1.5 to 0 eV": 0.74, "−0.3 to 0 eV": 0.26, "0 to 0.3 eV": 0.41, "0 to 1.5 eV": 0.53}, "shares_at_the_fermi_level_percent": {"Co 3d": 45, "Te 5p": 37, "Mn 3d": 12, "the rest": 6}, "states_at_the_fermi_level_per_eV_per_atom_of_its_element": {"Co 3d": 0.61, "Mn 3d": 0.17, "Te 5s": 0.003, "Te 5p": 0.25}}, "structure": {"cell": {"a": 4.018, "c": 6.288}, "sites": [["Co", "1a", 0, 0, 0], ["Mn", "1b", 0.5, 0.5, 0], ["Te", "2g", 0, 0.5, 0.2718]], "relaxed_in": "r²SCAN+rVV10", "starting_structure": "a calculated one from the Alexandria database"}, "ground_state": {"method": "r²SCAN+rVV10", "program": "our DFT code", "energy_above_hull_meV_per_atom": 117, "magnetic_order": "antiferromagnetic"}, "notes_on_the_results": {"notes": ["Within 1.5 eV of the Fermi level the density of states, per eV and atom and averaged over about 0.1 eV, is highest (1.40) at −1.15 eV. Within 1.5 eV of the Fermi level it is lowest (0.15) at −0.30 eV.", "The remaining notes are on the crystal's structure and ground state.", "In its magnetic order, a distortion strains the crystal by up to 2.5% and shifts atoms by up to 0.08 Å, which is averaged out in the structure that is given."]}, "run_times": {"this_property": ["Our DFT code, r²SCAN+rVV10 single point with density of states (8 atoms, 270 k-points, 1,408-point k-mesh for the density of states, spin-polarised): 2.9 min on 16 vCPUs (AMD EPYC)."]}}